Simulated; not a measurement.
{"formula": "Cs3Ag2PuCl8", "space_group": "C2/m", "property": "electric field gradients and quadrupole couplings", "method": {"name": "r²SCAN+U (U = 1 eV on Pu)", "program": "dft", "known_error": "In our tests on 74 crystals, none a known magnet or with a U, 83 quadrupole couplings lay typically 10% from the measured ones, but small ones can be far off, and in four salts with nearly degenerate d orbitals Fe's Mössbauer splittings were mostly 1.6 to 3 times too large."}, "notes": ["The gradients are for atoms at rest. Vzz is the tensor's principal value of largest size. A coupling is the size of eQVzz/h, for the isotope's tabulated quadrupole moment Q (Stone, IAEA, INDC(NDS)-0833, 2021). A site's number counts its element's sites in the structure's order.", "Spin–orbit coupling is left out, which can move the gradients at and beside Pu. In our tests it moved some heavy elements' by next to nothing, and Bi's in Bi₂Se₃ by over half.", "The gradients are those of the magnetic state, whose order, uneven filling of the orbitals or slight distortion can give a site a gradient or an asymmetry that the structure's symmetry forbids. Where it makes a site's atoms differ, the largest is given. An NQR line leaves out the hyperfine field of that order, which would split it.", "The remaining notes are on the crystal's structure and ground state.", "With spin–orbit coupling a gap in r²SCAN+U is usually too narrow, so it needn't be nearer the real one than the gap without.", "r²SCAN+U can choose the wrong magnetic order, or give one to a crystal that really has none."], "caution": "The crystal's structure or ground state is in some doubt; see the notes after the results.", "structure": {"cell": {"a": 13.025, "b": 7.444, "c": 10.156, "beta": 91.03}, "sites": [["Cs", "2a", 0, 0, 0], ["Cs", "4i", 0.3349, 0, 0.6308], ["Ag", "4i", 0.3244, 0, 0.1843], ["Pu", "2c", 0, 0, 0.5], ["Cl", "4i", 0.1638, 0, 0.336], ["Cl", "4i", 0.34, 0, 0.9499], ["Cl", "8j", 0.0858, 0.25, 0.6602]], "relaxed_in": "r²SCAN+U (U = 1 eV on Pu)", "starting_structure": "a calculated one from the Alexandria database"}, "values": {"sites": {"Cs1": {"Vzz_1e21_V_per_m2": -0.86, "asymmetry": 0.49, "isotope": "133Cs", "quadrupole_coupling_size_MHz": 0.071, "highest_NQR_line_MHz": 0.015}, "Cs2": {"Vzz_1e21_V_per_m2": -5.72, "asymmetry": 0.02, "isotope": "133Cs", "quadrupole_coupling_size_MHz": 0.474, "highest_NQR_line_MHz": 0.102}, "Ag": {"Vzz_1e21_V_per_m2": -11.2, "asymmetry": 0.15}, "Pu": {"Vzz_1e21_V_per_m2": null}, "Cl1": {"Vzz_1e21_V_per_m2": 6.17, "asymmetry": 0.02, "Vzz_axis": "along its bonds to Ag and Pu", "isotope": "35Cl", "quadrupole_coupling_size_MHz": 12.2, "highest_NQR_line_MHz": 6.1}, "Cl2": {"Vzz_1e21_V_per_m2": 10.1, "asymmetry": 0.08, "Vzz_axis": "towards a neighbouring Ag", "isotope": "35Cl", "quadrupole_coupling_size_MHz": 19.9, "highest_NQR_line_MHz": 9.94}, "Cl3": {"Vzz_1e21_V_per_m2": 6.22, "asymmetry": 0.07, "Vzz_axis": "along its bonds to Ag and Pu", "isotope": "35Cl", "quadrupole_coupling_size_MHz": 12.3, "highest_NQR_line_MHz": 6.15}}}, "ground_state": {"method": "r²SCAN+U", "program": "dft", "energy_above_hull_meV_per_atom": 65, "magnetic_order": "ferromagnetic", "kind_of_order_is_decided_in_this_method": false}, "notes_on_the_results": {"notes": ["In 10²¹ V/m², Vzz comes out as +10.4 (asymmetry 0.06) at Pu. That isn't given as a value, since the f shell may be partly filled, and this calculation can't be relied on for which of its orbitals are filled.", "By Löwdin's projections, Cl1's p orbital along the axis of Vzz holds 1.77 electrons, and the two across it 1.84 each on average; Cl2's p orbital along the axis of Vzz holds 1.75 electrons, and the two across it 1.93 each on average; Cl3's p orbital along the axis of Vzz holds 1.76 electrons, and the two across it 1.84 each on average. These counts move charge from anions to cations, so they compare only between sites with like neighbours, and to about 0.03 electron. In our tests an imbalance of under 0.2 electron followed the gradient poorly.", "The remaining notes are on the crystal's structure and ground state.", "The crystal's relaxation began in space group P-3m1 with 14 atoms in the primitive cell, and didn't keep that symmetry.", "The ground state's moments on plutonium are the spins alone, without the orbital moments that spin–orbit coupling brings. The real moments on plutonium, and their order, may be quite different, or they may vanish.", "The magnetic order is undecided, since the lowest states are too close to rank with confidence. The spins lie 7.4 Å or more apart and hardly couple, so they would be paramagnetic at all but the lowest temperatures.", "The electrons with a U may settle in several states, and this is the lowest that a search found in this cell. An order of f orbitals can distort a crystal far more here than it really does."]}, "run_times": {"this_property": ["r²SCAN+U single point with electric field gradients (14 atoms, 108 k-points, spin-polarised): 53 s on 16 vCPUs (Intel Xeon).", "r²SCAN+U single point (14 atoms, 108 k-points, spin-polarised): 59 s on 16 vCPUs (Intel Xeon).", "Together these used 30 vCPU-minutes."]}}